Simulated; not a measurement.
{"material": "Al0.75Sc0.25N with Zn on 2.08% of the cation sites and Zr on 2.08% of the cation sites, stress-free", "wanted": "its permittivity, stiffness and piezoelectric constants", "series": ["Al0.75Sc0.25N with 1 X on cation sites and 1 Zr on cation sites, in a cell of 48 formula units, stress-free: the element X changes", "Al0.75Sc0.25N with 1 Zn on cation sites and 1 X on cation sites, in a cell of 48 formula units, stress-free: the element X changes", "Al0.75Sc0.25N with n Zn on cation sites and n Zr on cation sites, in a cell of 48 formula units, stress-free: the number n changes"], "method": "Plane-wave PAW DFT in our DFT code, at 0 K, in a neutral periodic cell of 48 formula units, Al34Sc12ZrZnN48, with a smooth cutoff centred at 570 eV (510 in HSE06). Structures were searched with the learned potential PET-MAD, and relaxed on the forces of r²SCAN+rVV10. The cations are in one fixed quasi-random arrangement. The cell's a and c are relaxed, and it keeps its hexagonal shape. Values in r²SCAN, PBEsol, LDA and HSE06 are each relaxed again in that functional, on its own lattice. Gaps are between the last filled and the first empty level on four k-points that include Γ, after a search for lower electronic states. Optical permittivities and Born charges are by perturbation theory, on k-points that our DFT code refines. The ions' harmonic response, the stiffness and the Berry phases are by finite differences on the k-point (¼, ¼, ¼), and in HSE06 on those four points.", "definitions": "Permittivities are relative and at fixed strain, stiffnesses are at fixed field, and piezoelectric constants are the proper ones. All are those of one domain, with no part from moving walls, hopping defects or a change of phase. Axis 3 is c, from a cation to the anion that it bonds along c, and the tensors are averaged about it. d33f = e33/C33 and e31f = e31 − e33·C13/C33 are a clamped film's, kt² = e33²/(e33² + ε₀·ε33·C33), and the sound speed is the longitudinal one at open circuit. The effective polar frequency is that at which one vibration with all the Born charges' strength would give the ions' part of the permittivity. The shifts are means along axis 3, for a field or a strain along it, and linearity is tested only there. Coordinations are Hoppe's effective ones.", "known_errors": ["Mean errors of r²SCAN+rVV10 against measurements at room temperature, with marks that were set beforehand: undoped wurtzites' stiffness, 5% on 15 values (mark 10%); undoped wurtzites' piezoelectric constants, 17% on 6 values (mark 20%); undoped wurtzites' static permittivity, 8% on 5 values (mark 15%); AlScN's stiffness, 5% on 14 values (mark 10%) and 8% on 6 changes with doping (mark 50%); AlScN's piezoelectric constants e, 10% on 11 values (mark 20%) and 22% on 2 changes with doping (mark 50%); AlScN's piezoelectric constants d, 13% on 7 values (mark 30%); d33 in wurtzite alloys other than AlScN, 57% on 4 values (mark 30%), which misses; their gain in d33, 37% on 6 changes with doping (mark 50%); AlN alloys' coupling, 36% on 7 values (mark 30%) and 65% on 2 changes with doping (mark 50%), which misses; AlN alloys' sound speed, 6% on 5 values (mark 7%) and 20% on 3 changes with doping (mark 50%); AlN alloys' static permittivity, 19% on 8 values (mark 20%); wurtzites' optical permittivity, 12% on 11 values (mark 10%) and 37% on 5 changes with doping (mark 50%), which misses.", "For AlN and its alloys alone, the sizes were off by these amounts: static permittivity −35 to +15% (9 values); constants e −13 to +24% (14 values); constants d −22 to +28% (9 values); coupling −4 to +94% (7 values); stiffness −16 to +14% (19 values); optical permittivity −6 to −3% (3 values).", "Most alloys' measured values are films' or resonators', and laboratories differ by up to about half, so that error may not all be the method's. Strained films, GaN's piezoelectric constants and hosts other than AlN, GaN and ZnO weren't checked against measurements.", "Against denser k-meshes, in three alloys, the semilocal permittivities, stiffnesses and e33 moved by 0.2% at most, and the shears' e by under 2%.", "In 8 polar cells VASP, along our DFT code's patterns of shifts, differed on average by 12.6% in the ions' part of ε33, 1.2% in e33 and 0.3% in C33.", "In 12 nitride alloys, the standard deviation between two or three quasi-random arrangements was 0 to 8% in e33, 1 to 12% in d33f and 0 to 5% in ε33."], "phases": {"wurtzite": {"static_permittivity_33": {"r²SCAN+rVV10": 12.34, "r²SCAN": 12.37, "PBEsol": 13.21, "LDA": 12.98, "HSE06": 12.23}, "static_permittivity_11": {"r²SCAN+rVV10": 9.31, "r²SCAN": 9.35, "PBEsol": 9.87, "LDA": 9.67, "HSE06": 9.14}, "optical_permittivity_33": {"r²SCAN+rVV10": 5.12, "r²SCAN": 5.1, "PBEsol": 5.61, "LDA": 5.54, "HSE06": 4.89}, "optical_permittivity_11": {"r²SCAN+rVV10": 4.91, "r²SCAN": 4.89, "PBEsol": 5.34, "LDA": 5.28, "HSE06": 4.69}, "e33_C_per_m2": {"r²SCAN+rVV10": 2.23, "r²SCAN": 2.15, "PBEsol": 2.35, "LDA": 2.48, "HSE06": 2.25}, "e31_C_per_m2": {"r²SCAN+rVV10": -0.7, "r²SCAN": -0.67, "PBEsol": -0.73, "LDA": -0.77, "HSE06": -0.69}, "e15_C_per_m2": {"r²SCAN+rVV10": -0.29, "r²SCAN": -0.27, "PBEsol": -0.3, "LDA": -0.31, "HSE06": -0.28}, "d33_pm_per_V": {"r²SCAN+rVV10": 15.0, "r²SCAN": 14.1, "PBEsol": 18.7, "LDA": 19.8, "HSE06": 15.3}, "d31_pm_per_V": {"r²SCAN+rVV10": -5.6, "r²SCAN": -5.3, "PBEsol": -7.0, "LDA": -7.4, "HSE06": -5.7}, "d15_pm_per_V": {"r²SCAN+rVV10": -2.8, "r²SCAN": -2.7, "PBEsol": -3.1, "LDA": -3.1, "HSE06": -2.7}, "d33f_pm_per_V": {"r²SCAN+rVV10": 9.06, "r²SCAN": 8.67, "PBEsol": 10.62, "LDA": 10.94, "HSE06": 9.23}, "e31f_C_per_m2": {"r²SCAN+rVV10": -1.88, "r²SCAN": -1.78, "PBEsol": -2.09, "LDA": -2.27, "HSE06": -1.89}, "thickness_coupling_kt2_percent": {"r²SCAN+rVV10": 15.6, "r²SCAN": 14.5, "PBEsol": 17.6, "LDA": 19.1, "HSE06": 16.1}, "C33_GPa": {"r²SCAN+rVV10": 246, "r²SCAN": 248, "PBEsol": 221, "LDA": 227, "HSE06": 243}, "C11_GPa": {"r²SCAN+rVV10": 323, "r²SCAN": 322, "PBEsol": 304, "LDA": 319, "HSE06": 325}, "C12_GPa": {"r²SCAN+rVV10": 148, "r²SCAN": 144, "PBEsol": 145, "LDA": 154, "HSE06": 147}, "C13_GPa": {"r²SCAN+rVV10": 130, "r²SCAN": 127, "PBEsol": 128, "LDA": 137, "HSE06": 130}, "C44_GPa": {"r²SCAN+rVV10": 102, "r²SCAN": 102, "PBEsol": 95, "LDA": 99, "HSE06": 104}, "sound_speed_along_c_km_per_s": {"r²SCAN+rVV10": 9.14, "r²SCAN": 9.14, "PBEsol": 8.78, "LDA": 8.87, "HSE06": 9.12}, "gap_eV": {"r²SCAN+rVV10": 3.61, "r²SCAN": 3.63, "PBEsol": 3.18, "LDA": 3.14, "HSE06": 4.58}, "lattice_constants_A": {"r²SCAN+rVV10": [3.232, 5.016], "r²SCAN": [3.236, 5.029], "PBEsol": [3.238, 5.007], "LDA": [3.214, 4.957], "HSE06": [3.234, 5.013]}, "what_explains_them_in_r²SCAN+rVV10": {"c_over_a": 1.552, "mean_u": 0.3911, "least_and_most_buckling_of_a_column_A": [0.34, 0.63], "volume_per_cation_site_A3": 22.69, "density_g_per_cm3": 3.485, "by_element": {"Al": {"coordination": 4.0, "bond_A": 1.901, "bader_charge_e": 2.49, "born_charge_11_33_e": [2.61, 2.73], "shift_against_N_pm_per_MV_per_cm": 0.25, "shift_against_N_pm_per_percent_of_strain": 0.99}, "Sc": {"coordination": 4.0, "bond_A": 2.076, "bader_charge_e": 1.89, "born_charge_11_33_e": [3.01, 3.27], "shift_against_N_pm_per_MV_per_cm": 0.43, "shift_against_N_pm_per_percent_of_strain": 2.25}, "Zn": {"coordination": 4.0, "bond_A": 2.035, "bader_charge_e": 1.08, "born_charge_11_33_e": [1.81, 1.9], "shift_against_N_pm_per_MV_per_cm": 0.3, "shift_against_N_pm_per_percent_of_strain": 1.15}, "Zr": {"coordination": 4.0, "bond_A": 2.072, "bader_charge_e": 2.32, "born_charge_11_33_e": [4.01, 4.39], "shift_against_N_pm_per_MV_per_cm": 0.48, "shift_against_N_pm_per_percent_of_strain": 1.61}, "N": {"coordination": 3.8, "bond_A": 1.935, "bader_charge_e": -2.31, "born_charge_11_33_e": [-2.73, -2.88]}}, "largest_shear_stress_that_the_held_shape_leaves_GPa": 0.4, "effective_polar_frequency_11_33_per_cm": [616, 508], "ions'_part_of_the_permittivity_33": {"linear": 7.22, "between fields of ±1 MV/cm": 7.21}, "with_the_ions_clamped": {"e33_C_per_m2": -0.53, "C33_GPa": 384}, "ions'_part_of_e33_C_per_m2": {"linear": 2.75, "between strains of ±0.5%": 2.76}}}}, "changes": {"from": "AlN with Sc on 25% of the cation sites, stress-free", "the wurtzite phase's static permittivity along c": {"r²SCAN+rVV10": 0.37, "r²SCAN": 0.39, "PBEsol": 0.41, "LDA": 0.4, "HSE06": 0.37, "methods_agree_on_the_sign": "yes"}, "the wurtzite phase's e33, in C/m²": {"r²SCAN+rVV10": -0.02, "r²SCAN": -0.02, "PBEsol": -0.01, "LDA": -0.01, "HSE06": -0.02, "methods_agree_on_the_sign": "too close to tell"}, "the wurtzite phase's d33 with its plane clamped, in pm/V": {"r²SCAN+rVV10": 0.0, "r²SCAN": 0.01, "PBEsol": 0.07, "LDA": 0.1, "HSE06": 0.03, "methods_agree_on_the_sign": "too close to tell"}, "the wurtzite phase's thickness coupling kt², in %": {"r²SCAN+rVV10": -0.5, "r²SCAN": -0.5, "PBEsol": -0.4, "LDA": -0.4, "HSE06": -0.5, "methods_agree_on_the_sign": "yes"}, "the wurtzite phase's C33, in GPa": {"r²SCAN+rVV10": -2, "r²SCAN": -3, "PBEsol": -3, "LDA": -3, "HSE06": -3, "methods_agree_on_the_sign": "yes"}}, "r²SCAN+rVV10_structure_of_the_wurtzite_phase": {"cell_A": [[9.697, 0.0, 0.0], [0.0, 11.197, 0.0], [0.0, 0.0, 10.032]], "fractional_positions": {"Al": "0.9986 0.0031 0.0014; 0.1615 0.2514 0.0025; 0.0003 0.1629 0.2508; 0.1621 0.4103 0.2479; 0.9944 0.0002 0.5019; 0.1530 0.2538 0.5010; 0.9973 0.1620 0.7532; 0.1629 0.4156 0.7547; 0.0010 0.4993 0.0022; 0.1572 0.9204 0.2570; 0.0003 0.5029 0.5010; 0.1561 0.7536 0.5064; 0.9934 0.6701 0.7478; 0.1606 0.9204 0.7484; 0.3305 0.1736 0.2626; 0.5036 0.4100 0.2559; 0.5099 0.2490 0.4992; 0.3325 0.4962 0.0089; 0.5009 0.7485 0.9987; 0.5069 0.9212 0.2574; 0.5096 0.7520 0.5051; 0.5026 0.9139 0.7467; 0.8362 0.2456 0.0048; 0.6687 0.1611 0.2574; 0.6738 0.9964 0.5037; 0.8344 0.2423 0.4998; 0.6726 0.1578 0.7479; 0.6647 0.5033 0.0023; 0.8372 0.7495 0.9995; 0.8374 0.9198 0.2534; 0.6719 0.5051 0.5013; 0.8353 0.7509 0.5032; 0.6732 0.6768 0.7552; 0.8398 0.9153 0.7485", "Sc": "0.1554 0.7513 0.9921; 0.3300 0.0003 0.0070; 0.5032 0.2524 0.0018; 0.3327 0.9958 0.4827; 0.3279 0.1663 0.7342; 0.5003 0.4182 0.7428; 0.3302 0.6734 0.2443; 0.3280 0.4964 0.4838; 0.3327 0.6684 0.7414; 0.6731 0.9934 0.9943; 0.8370 0.4138 0.2501; 0.6709 0.6730 0.2419", "Zn": "0.0005 0.6699 0.2542", "Zr": "0.8377 0.4131 0.7419", "N": "0.9995 0.0035 0.1923; 0.1643 0.2460 0.1943; 0.9976 0.1631 0.4409; 0.1454 0.4104 0.4354; 0.9990 0.0028 0.6910; 0.1430 0.2577 0.6901; 0.9985 0.1684 0.9440; 0.1655 0.4162 0.9453; 0.0117 0.4971 0.1861; 0.1641 0.7670 0.1929; 0.9976 0.6653 0.4583; 0.1464 0.9123 0.4444; 0.0109 0.5074 0.6926; 0.1505 0.7584 0.7003; 0.9821 0.6541 0.9344; 0.1550 0.9283 0.9353; 0.3325 0.0054 0.2272; 0.5020 0.2446 0.2116; 0.3297 0.1856 0.4563; 0.5189 0.4126 0.4480; 0.3329 0.9853 0.6934; 0.5178 0.2417 0.6891; 0.3223 0.1749 0.9423; 0.5000 0.4287 0.9482; 0.3339 0.4832 0.2050; 0.4998 0.7682 0.1853; 0.3325 0.6834 0.4614; 0.5195 0.9107 0.4446; 0.3184 0.4906 0.6883; 0.5160 0.7543 0.6928; 0.3405 0.6583 0.9567; 0.4972 0.9057 0.9340; 0.6691 0.0012 0.2026; 0.8331 0.2353 0.1935; 0.6706 0.1613 0.4468; 0.8345 0.4137 0.4675; 0.6710 0.9952 0.6972; 0.8343 0.2333 0.6884; 0.6805 0.1698 0.9351; 0.8323 0.4131 0.9538; 0.6561 0.4935 0.1890; 0.8392 0.7657 0.1845; 0.6710 0.6669 0.4501; 0.8351 0.9157 0.4453; 0.6729 0.5172 0.6918; 0.8337 0.7538 0.6934; 0.6691 0.6681 0.9484; 0.8509 0.9092 0.9360"}}, "run_times": ["one phase's search with PET-MAD, and its r²SCAN+rVV10 relaxations in our DFT code, 2 runs (96 atoms): 169 to 336 s each on 8 vCPUs (AMD EPYC, Intel Xeon).", "r²SCAN+rVV10 relaxations and responses to fields and strains, for 1 phase, in our DFT code (96 atoms): 653 s on 16 vCPUs (AMD EPYC).", "the phases relaxed again in r²SCAN, in our DFT code, with steps from PET-MAD (96 atoms): 56 s on 8 vCPUs (AMD EPYC).", "r²SCAN relaxations and responses to fields and strains, for 1 phase, in our DFT code (96 atoms): 438 s on 16 vCPUs (AMD EPYC).", "the phases relaxed again in PBEsol, in our DFT code, with steps from PET-MAD (96 atoms): 33 s on 8 vCPUs (AMD EPYC).", "PBEsol relaxations and responses to fields and strains, for 1 phase, in our DFT code (96 atoms): 347 s on 16 vCPUs (Intel Xeon).", "the phases relaxed again in LDA, in our DFT code, with steps from PET-MAD (96 atoms): 30 s on 8 vCPUs (AMD EPYC).", "LDA relaxations and responses to fields and strains, for 1 phase, in our DFT code (96 atoms): 355 s on 16 vCPUs (AMD EPYC).", "HSE06 relaxations and responses to fields and strains, for 1 phase, in our DFT code (96 atoms): 139 s on one H100."]}